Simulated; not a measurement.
{"material": "amorphous SiO₂/largely crystalline HfO₂ with an oxide layer of 75% Ba and 25% Lu", "family": "dipole layers between amorphous silica and largely crystalline hafnia", "design": {"dopant": "Ba", "codopant": "Lu", "share": 25}, "added_cations_1e14_per_cm2": {"Ba": 5.44, "Lu": 1.81}, "method": "Learned potentials made this structure. NEP89 quenched the two films, and PET-MAD relaxed them, and then, with every mass set to 25 u, melted the middle of the stack at 5000 K, held it at 3200 K for 4.5 ps, cooled it to 1400 K in 9 ps and then to 100 K, and relaxed it. r²SCAN at 500 eV (PAW, Γ point, dipole correction) then relaxed it for up to 12 steps, towards 0.12 eV/Å. Atoms tagged 0 stayed where the potentials put them, and those tagged 2 moved as one body. The undoped stacks' and crystalline oxides' values were calculated beforehand in the DFT code, with the same PAW files. A threshold shift is the vacuum step of a blank, which is the same stack with a layer of HfO₂, less this stack's.", "check_against_measurements": "This method missed its check: for six elements, differences between mean shifts were 0.32 V off, where 0.25 was allowed and predicting no change gives 0.44. That supports a large change's direction, and not its size. The other quantities are unchecked. No measured shift was compared for Ba. No measured shift was compared for Lu.", "limits": "There is no silicon channel, gate metal or fixed charge, and the layer was put at the interface by hand. The potentials have no explicit long-range electrostatics. PET-MAD's energies favour large dipoles more than r²SCAN's do, so it probably exaggerates differences between layers. The slab's free faces can set its gap. The melt's height is fixed by an assumed volume for each oxide, which the added thickness mostly repeats.", "note": "This is one small glass. Its step scatters from glass to glass by 0.6 to 1.2 V, depending on the layer, so only the mean of many is a prediction. A state's shares are as the DFT code divides it among the atoms, and another division would give other shares.", "zero_of_the_shifts": "The blank only adds HfO₂ to HfO₂, which should shift nothing, yet its vacuum step lies 0.26 ± 0.05 V from that of the stack with no layer, for an unknown cause. So the zero of these shifts is unsure by about that much, and those from the blank were mostly more negative than the measured ones.", "threshold_shift_of_all_cells_V": {"mean": -1.091, "standard_error": 0.083, "cells": 128, "mean_from_the_stack_with_no_layer": -0.827}, "r2SCAN": {"vacuum_step_hafnia_less_silica_eV": 1.653, "slab_gap_eV": 2.455, "highest_filled_state_shares": {"Si": 0.0, "O": 0.94, "Hf": 0.04, "Lu": 0.0, "Ba": 0.01}, "lowest_empty_state_shares": {"Si": 0.31, "O": 0.67, "Hf": 0.0, "Lu": 0.0, "Ba": 0.02}, "threshold_shift_V": -2.901, "largest_force_left_eV_per_angstrom": 2.203, "dopants": {"Ba": {"effective_coordination_number": 5.18, "oxygen_bond_angstrom": 2.662, "share_of_its_oxygens_on_Si": 0.53, "share_of_its_oxygens_on_Hf": 0.5}, "Lu": {"effective_coordination_number": 4.86, "oxygen_bond_angstrom": 2.16, "share_of_its_oxygens_on_Si": 0.5, "share_of_its_oxygens_on_Hf": 0.5}}, "Si_O_Si_bridges": 45, "oxygens_on_one_Si": 7, "O_O_bonds": 0}, "structure_from_the_learned_potentials": {"cell_angstrom": [10.5, 10.5, 29.0], "elements": "Si O O O O O O Si O Si O O Si O Si Si O O O O O O O Si O Si Si Si O Si O O Si O Si O O O Si Si O O O O O O Si Si O O O O O O Si Si O O O O O Si Si O O O O Si O Si O Si Hf O O Hf O O Hf Hf Hf O O Hf O O Hf O O O O O O Hf Hf O O Hf O O O O O O O O Hf O O Hf O O Hf Hf O O Hf O O O O O O Hf O Hf O O O Hf O O O Hf Hf Hf Hf O O O O O Hf Hf Lu O Ba O O Ba O Ba Lu O Ba Ba Ba O O O O", "tags": "11101010101011101001100101010110001111101001011000011100110100110100000121111222111222112121221211121112111222122122121122212111121221212121222211111111111111111", "positions_angstrom": [[6.306, 3.953, 12.967], [1.975, 0.042, 10.668], [1.262, 3.828, 13.822], [4.388, 4.452, 5.891], [2.412, 7.943, 11.303], [7.135, 4.186, 5.824], [2.237, 2.588, 11.701], [8.097, 5.47, 6.2], [5.69, 2.825, 11.849], [2.338, 1.19, 5.635], [6.351, 1.345, 9.709], [5.652, 2.505, 7.268], [5.359, 8.215, 9.394], [6.775, 8.961, 9.708], [8.819, 4.499, 11.709], [0.326, 8.301, 8.26], [7.807, 8.944, 14.032], [5.387, 7.601, 7.869], [7.51, 8.94, 6.802], [6.638, 0.244, 12.279], [4.98, 6.962, 10.422], [2.685, 3.723, 7.603], [7.8, 0.941, 7.393], [1.216, 3.828, 12.262], [9.202, 10.196, 5.247], [5.806, 1.252, 11.345], [0.176, 9.542, 5.578], [2.192, 6.676, 12.298], [9.549, 5.746, 5.499], [2.892, 1.374, 10.863], [7.555, 6.649, 9.754], [5.148, 8.707, 5.607], [6.307, 1.23, 8.04], [0.181, 9.492, 7.192], [2.593, 9.072, 10.213], [5.976, 5.38, 12.148], [9.42, 8.361, 9.029], [4.109, 9.229, 9.665], [7.494, 5.228, 9.014], [5.132, 10.328, 5.863], [7.9, 3.657, 12.761], [1.743, 5.409, 5.663], [5.978, 4.854, 8.105], [1.882, 5.199, 11.529], [0.517, 6.892, 7.47], [3.465, 1.968, 9.415], [5.184, 6.811, 12.092], [0.481, 6.482, 5.896], [0.49, 7.967, 5.11], [2.345, 2.781, 5.178], [3.814, 0.568, 5.318], [5.848, 8.172, 12.511], [1.68, 8.576, 9.014], [10.215, 3.595, 11.568], [2.765, 4.144, 6.033], [6.256, 7.944, 6.538], [8.02, 4.199, 10.18], [3.753, 6.432, 12.767], [8.501, 5.274, 7.775], [4.243, 0.82, 11.537], [6.557, 0.323, 5.2], [7.849, 10.387, 6.131], [6.42, 9.441, 13.454], [8.813, 8.684, 11.431], [1.267, 0.123, 5.006], [0.963, 2.477, 9.228], [5.297, 0.058, 7.489], [2.272, 2.344, 8.349], [1.971, 1.234, 7.219], [5.749, 4.013, 6.714], [7.004, 6.656, 5.92], [8.187, 8.149, 10.09], [9.963, 2.191, 23.559], [4.542, 9.041, 18.308], [7.111, 3.928, 20.301], [0.695, 5.898, 19.76], [10.209, 8.067, 15.354], [3.565, 3.94, 23.986], [2.123, 7.438, 22.464], [4.714, 5.688, 23.552], [3.176, 3.956, 18.525], [7.234, 0.491, 20.342], [5.537, 7.204, 15.95], [9.961, 5.69, 23.567], [5.963, 5.689, 21.967], [6.005, 0.438, 23.933], [0.754, 2.03, 19.852], [1.756, 3.862, 20.309], [8.813, 7.441, 23.994], [6.828, 5.258, 18.007], [8.817, 0.447, 23.994], [2.035, 0.444, 20.327], [8.814, 3.939, 23.989], [4.712, 9.186, 23.558], [0.807, 9.111, 19.773], [0.713, 9.184, 21.982], [7.244, 2.186, 18.263], [8.433, 4.007, 18.397], [1.041, 7.017, 13.281], [0.756, 3.942, 23.932], [6.624, 7.404, 20.2], [9.755, 2.408, 18.586], [3.462, 4.129, 16.442], [3.241, 9.187, 22.17], [9.696, 0.017, 16.978], [1.573, 5.224, 18.16], [4.397, 8.847, 16.239], [8.492, 2.192, 22.17], [0.757, 0.44, 23.932], [7.378, 7.44, 22.46], [10.262, 7.62, 18.986], [3.565, 7.438, 23.984], [9.964, 9.19, 23.569], [5.805, 5.52, 19.792], [8.491, 9.192, 22.183], [3.237, 5.689, 22.169], [8.538, 0.583, 18.546], [0.72, 2.189, 21.976], [4.354, 5.692, 18.398], [9.998, 0.213, 19.898], [0.711, 5.693, 21.98], [3.244, 2.187, 22.175], [6.006, 3.945, 23.932], [5.815, 2.222, 19.805], [3.566, 0.436, 23.988], [5.992, 9.314, 19.73], [1.95, 2.114, 18.234], [4.734, 0.45, 20.022], [2.585, 8.256, 15.854], [7.379, 0.442, 22.466], [1.94, 7.49, 20.401], [8.49, 5.692, 22.179], [6.005, 7.435, 23.928], [0.882, 9.536, 16.139], [7.376, 3.942, 22.46], [3.373, 0.489, 18.491], [4.712, 2.189, 23.565], [7.297, 9.512, 18.238], [5.966, 2.195, 21.982], [9.485, 4.995, 19.694], [0.755, 7.441, 23.942], [5.966, 9.185, 21.975], [2.127, 3.938, 22.459], [2.128, 0.438, 22.461], [9.46, 7.8, 13.323], [4.47, 2.265, 18.265], [3.611, 1.976, 14.878], [1.285, 0.491, 14.963], [1.686, 9.694, 18.071], [4.071, 4.51, 10.119], [9.045, 5.97, 12.193], [1.417, 5.909, 15.766], [5.301, 5.226, 16.453], [9.222, 4.612, 16.712], [9.585, 1.27, 10.066], [8.275, 7.487, 17.073], [0.035, 2.457, 16.033], [5.705, 3.928, 14.411], [3.757, 0.264, 16.55], [4.563, 3.892, 20.149], [5.28, 9.844, 14.501]]}, "structure_after_r2SCAN": {"cell_angstrom": [10.5, 10.5, 29.0], "elements": "Si O O O O O O Si O Si O O Si O Si Si O O O O O O O Si O Si Si Si O Si O O Si O Si O O O Si Si O O O O O O Si Si O O O O O O Si Si O O O O O Si Si O O O O Si O Si O Si Hf O O Hf O O Hf Hf Hf O O Hf O O Hf O O O O O O Hf Hf O O Hf O O O O O O O O Hf O O Hf O O Hf Hf O O Hf O O O O O O Hf O Hf O O O Hf O O O Hf Hf Hf Hf O O O O O Hf Hf Lu O Ba O O Ba O Ba Lu O Ba Ba Ba O O O O", "tags": "11101010101011101001100101010110001111101001011000011100110100110100000121111222111222112121221211121112111222122122121122212111121221212121222211111111111111111", "positions_angstrom": [[6.298, 3.968, 12.911], [1.928, 0.019, 10.681], [1.087, 3.98, 13.656], [4.388, 4.452, 5.891], [2.536, 8.059, 11.372], [7.135, 4.186, 5.824], [2.219, 2.738, 11.709], [8.097, 5.47, 6.2], [5.638, 2.893, 11.793], [2.338, 1.19, 5.635], [6.243, 1.381, 9.671], [5.652, 2.505, 7.268], [5.332, 8.224, 9.393], [6.741, 8.993, 9.688], [8.742, 4.492, 11.602], [0.326, 8.301, 8.26], [7.697, 9.068, 13.828], [5.387, 7.601, 7.869], [7.51, 8.94, 6.802], [6.457, 0.313, 12.155], [4.949, 6.966, 10.407], [2.685, 3.723, 7.603], [7.8, 0.941, 7.393], [1.145, 3.966, 12.097], [9.202, 10.196, 5.247], [5.597, 1.323, 11.232], [0.176, 9.542, 5.578], [2.126, 6.725, 12.178], [9.549, 5.746, 5.499], [2.601, 1.553, 10.606], [7.515, 6.696, 9.683], [5.148, 8.707, 5.607], [6.307, 1.23, 8.04], [0.181, 9.492, 7.192], [2.6, 9.118, 10.21], [5.96, 5.441, 12.188], [9.386, 8.308, 8.947], [4.085, 9.246, 9.587], [7.453, 5.259, 8.988], [5.132, 10.328, 5.863], [7.89, 3.633, 12.708], [1.743, 5.409, 5.663], [5.978, 4.854, 8.105], [1.826, 5.297, 11.319], [0.517, 6.892, 7.47], [3.585, 2.023, 9.256], [5.096, 6.829, 12.094], [0.481, 6.482, 5.896], [0.49, 7.967, 5.11], [2.345, 2.781, 5.178], [3.814, 0.568, 5.318], [5.641, 8.264, 12.468], [1.653, 8.494, 9.077], [10.164, 3.674, 11.388], [2.765, 4.144, 6.033], [6.256, 7.944, 6.538], [7.88, 4.234, 10.155], [3.655, 6.356, 12.706], [8.501, 5.274, 7.775], [4.014, 1.023, 11.394], [6.557, 0.323, 5.2], [7.849, 10.387, 6.131], [6.28, 9.557, 13.321], [8.831, 8.75, 11.348], [1.267, 0.123, 5.006], [1.284, 2.047, 9.605], [5.297, 0.058, 7.489], [2.272, 2.344, 8.349], [1.971, 1.234, 7.219], [5.749, 4.013, 6.714], [7.004, 6.656, 5.92], [8.164, 8.19, 10.01], [9.631, 2.05, 23.11], [4.269, 9.133, 17.716], [6.757, 3.775, 19.831], [0.332, 5.723, 19.374], [10.008, 7.975, 15.227], [3.233, 3.799, 23.537], [1.791, 7.298, 22.015], [4.382, 5.547, 23.103], [2.839, 3.802, 18.12], [6.894, 0.373, 19.866], [5.13, 7.208, 15.41], [9.63, 5.549, 23.119], [5.631, 5.548, 21.518], [5.673, 0.297, 23.484], [0.392, 1.884, 19.464], [1.409, 3.732, 19.877], [8.482, 7.3, 23.546], [6.462, 5.156, 17.565], [8.485, 0.306, 23.545], [1.698, 0.306, 19.851], [8.483, 3.798, 23.54], [4.38, 9.045, 23.109], [0.444, 8.939, 19.381], [0.381, 9.043, 21.534], [6.888, 2.032, 17.785], [8.044, 3.856, 17.945], [0.881, 7.03, 13.028], [0.424, 3.801, 23.483], [6.252, 7.293, 19.679], [9.399, 2.332, 18.233], [3.158, 4.037, 16.046], [2.909, 9.046, 21.721], [9.559, 0.078, 16.547], [1.189, 5.016, 17.747], [4.048, 8.864, 15.738], [8.161, 2.05, 21.721], [0.425, 0.299, 23.484], [7.046, 7.3, 22.012], [9.869, 7.476, 18.648], [3.233, 7.297, 23.536], [9.632, 9.049, 23.121], [5.46, 5.391, 19.382], [8.16, 9.052, 21.734], [2.905, 5.548, 21.72], [8.254, 0.484, 18.049], [0.388, 2.048, 21.528], [3.964, 5.617, 18.026], [9.66, 0.084, 19.443], [0.379, 5.552, 21.532], [2.912, 2.046, 21.727], [5.674, 3.804, 23.484], [5.472, 2.052, 19.345], [3.234, 0.296, 23.54], [5.699, 9.237, 19.275], [1.59, 2.011, 17.845], [4.37, 0.304, 19.591], [2.298, 8.187, 15.24], [7.048, 0.3, 22.017], [1.602, 7.33, 19.938], [8.158, 5.551, 21.731], [5.673, 7.294, 23.48], [0.692, 9.547, 15.674], [7.044, 3.801, 22.012], [2.948, 0.338, 18.084], [4.38, 2.048, 23.116], [7.036, 9.405, 17.78], [5.634, 2.054, 21.533], [9.068, 4.965, 19.166], [0.424, 7.3, 23.493], [5.634, 9.044, 21.527], [1.795, 3.797, 22.011], [1.797, 0.296, 22.013], [9.325, 7.756, 13.225], [4.116, 2.042, 17.729], [3.701, 1.997, 14.636], [0.48, 0.225, 14.024], [1.332, 9.434, 17.66], [4.13, 4.465, 10.192], [8.889, 5.975, 12.087], [1.241, 5.928, 15.515], [4.924, 5.269, 16.083], [8.849, 4.393, 16.242], [9.913, 0.774, 12.001], [8.056, 7.27, 16.893], [-0.024, 2.544, 15.785], [5.673, 3.895, 14.348], [2.761, 0.13, 15.973], [4.222, 3.704, 19.658], [5.157, 10.04, 14.371]]}, "run_times": ["melt and quench of 2 cells with the learned potential PET-MAD, 64 runs (161 atoms): 1,954 to 5,116 s each on 4 vCPUs (AMD EPYC, Intel Xeon).", "r²SCAN relaxation, 128 runs (161 atoms): 110 to 1,022 s each on 16 vCPUs (AMD EPYC, Intel Xeon).", "HSE06 single point, 4 runs (161 atoms): 421 to 685 s each on 16 vCPUs (AMD EPYC, Intel Xeon)."]}